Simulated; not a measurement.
{"formula": "KPu2SnCl8", "space_group": "P2/m", "property": "Mössbauer parameters", "of": {"nucleus": "119Sn"}, "method": {"name": "r²SCAN", "program": "dft", "known_error": "In our tests its isomer shifts missed 27 measured ones by 0.12 mm/s on average, and its splittings were typically a quarter off, and too large for tin(II)."}, "notes": ["The parameters are for atoms at rest. Velocities are for the γ ray of 23.87 keV. They are calculated without the U, on the structure and in the magnetic order that r²SCAN+U gave. The splitting has the sign of eQVzz, for the excited level's tabulated quadrupole moment Q of −132 mb (Stone, IAEA, INDC(NDS)-0833, 2021).", "The hyperfine field rests on the calculated magnetic order, leaves out its orbital and dipolar parts, and isn't given as a value. At Sb in Pd₂MnSb it was 15% too large (Phys. Rev. C 13, OSTI 7362589).", "The isomer shift is against CaSnO₃ or SnO₂, from the density at the nucleus by a straight line that is fitted to the measured shifts of 27 sites. How well it ranks similar crystals hasn't been tested.", "Spin–orbit coupling is left out, which can move the gradients at and beside Pu and Sn. In our tests it moved some heavy elements' by next to nothing, and Bi's in Bi₂Se₃ by over half.", "The gradients are those of the magnetic state, whose order, uneven filling of the orbitals or slight distortion can give a site a gradient or an asymmetry that the structure's symmetry forbids.", "The remaining notes are on the crystal's structure and ground state.", "The ground state's moments on plutonium are the spins alone, without the orbital moments that spin–orbit coupling brings. The real moments on plutonium, and their order, may be quite different, and in many such metals they vanish.", "r²SCAN+U can choose the wrong magnetic order, or give one to a crystal that really has none."], "caution": "The crystal's structure or ground state is in some doubt; see the notes after the results.", "values": {"sites": {"Sn": {"isomer_shift_mm_per_s": 4.38, "quadrupole_splitting_mm_per_s": -0.5, "Vzz_1e21_V_per_m2": 6.02, "asymmetry": 0.01, "Vzz_axis": "towards a neighbouring Cl", "contact_hyperfine_field_T": null}}}, "structure": {"cell": {"a": 6.602, "b": 8.79, "c": 6.664, "beta": 91.2}, "sites": [["K", "1a", 0, 0, 0], ["Pu", "2l", 0.5, 0.2504, 0.5], ["Sn", "1b", 0, 0.5, 0], ["Cl", "2m", 0.2738, 0, 0.633], ["Cl", "2n", 0.2672, 0.5, 0.6521], ["Cl", "4o", 0.2506, 0.2682, 0.1592]], "relaxed_in": "r²SCAN+U (U = 1 eV on Pu)", "starting_structure": "a calculated one from the Alexandria database"}, "ground_state": {"method": "r²SCAN+U", "program": "dft", "energy_above_hull_meV_per_atom": 133, "magnetic_order": "ferromagnetic", "kind_of_order_is_decided_in_this_method": false}, "notes_on_the_results": {"notes": ["At Sn the calculation gives a contact hyperfine field of −6.8 T, counted as positive along the crystal's net spin moment.", "By Löwdin's projections, Sn's valence shell holds 1.94 s and 1.25 p electrons, of which the p orbital along the axis of Vzz holds 0.39 electrons, and the two across it 0.43 each on average. These counts move charge from anions to cations, so they compare only between sites with like neighbours, and to about 0.03 electron. In our tests an imbalance of under 0.2 electron followed the gradient poorly. In a few test crystals an s electron was worth about +3.6 mm/s of shift, and a p electron −0.4.", "The remaining notes are on the crystal's structure and ground state.", "The magnetic order is undecided, since the lowest states are too close to rank with confidence.", "The electrons with a U may settle in several states, and this is the lowest that a search found in this cell.", "The ground state's Fermi level lies about 0.1 eV above a gap of about 0.9 eV, with 1 electron between them for every 12 atoms, and about 0.2 eV below a gap of about 0.5 eV, with 1 hole between them for every 12 atoms.", "The crystal comes out as a metal with its U, which suits insulators: a U favours moments, and an order of charges or orbitals that would open a gap can be missed."]}, "run_times": {"this_property": ["r²SCAN single point (12 atoms, 24 k-points, spin-polarised): 27 s on 4 vCPUs (AMD EPYC).", "r²SCAN single point, 2 runs (12 atoms, 240 k-points, spin-polarised): 44 s to 1.8 min each on 16 vCPUs.", "r²SCAN single point with electric field gradients, 2 runs (12 atoms, spin-polarised): 73 s (240 k-points) and 2.8 min (480 k-points) on 16 vCPUs (Intel Xeon).", "Together these used 1.8 vCPU-hours."]}}